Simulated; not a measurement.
{"formula": "YHfRh2", "space_group": "P4/mmm", "property": "surface energy and work function", "of": {"face": "(1 0 0)", "termination": "half a plane of Rh, with YHf at 1.63 Å beneath it as cut"}, "method": {"name": "r²SCAN on a slab", "program": "dft", "known_error": "In our r²SCAN tests, work functions were 0.2 eV too low on average and up to 0.7 (37 faces of 16 crystals), and five elements' mean surface energies within 21% of measurement; compounds' are untested."}, "notes": ["The surface stress is rough: in our test on one face of a metal, it went from 0.8 to 1.9 N/m with the mesh and the thickness.", "The cut leaves half of one plane on each side, and a face that ends in a whole plane can have very different values.", "The slab is bare and stoichiometric. A learned potential (PET-OMat) chose its cut and starting positions, from which r²SCAN relaxed it. A reconstruction may have been missed, and no other thickness was tried.", "The values leave out spin–orbit coupling."], "structure": {"cell": {"a": 3.266, "c": 6.991}, "sites": [["Y", "1a", 0, 0, 0], ["Hf", "1b", 0, 0, 0.5], ["Rh", "2h", 0.5, 0.5, 0.2795]], "relaxed_in": "r²SCAN", "starting_structure": "a calculated one from the Alexandria database", "slab": {"atoms": 40, "thickness_A": 16.3, "surface_cell": {"a": 6.53, "b": 6.99, "gamma": 90.0}}}, "values": {"surface_energy_J_per_m2": 1.84, "work_function_eV": 3.74, "tensile_surface_stress_averaged_over_directions_N_per_m": 0.6, "outer_atoms_move_out_from_slab_middle_A": {"Rh": -0.39}}, "ground_state": {"method": "r²SCAN", "program": "dft", "energy_above_hull_meV_per_atom": 4, "magnetic_order": "none"}, "notes_on_the_results": {"notes": ["The cut breaks 21.9 Rh–Rh (3.08 to 3.27 Å), 17.5 Hf–Rh (2.78 Å), 17.5 Y–Rh (3.03 Å), 4.4 Hf–Hf (3.27 Å) and 4.4 Y–Y (3.27 Å) bonds per nm², for the two new faces together.", "Another cut of this face gives 2.08 J/m², as the mean of its two sides."]}, "run_times": {"this_property": ["The learned potential PET-OMat, first guess at the structure, which DFT may not use (4 atoms): 7 s on 4 vCPUs (AMD EPYC).", "The learned potential PET-OMat, screening and relaxations of candidate slabs, 3 runs (at most 112 atoms): from 26 s (1 face) to 2.1 min (14 faces) on 16 vCPUs (AMD EPYC), summing to 3.0 min.", "r²SCAN relaxation in a fixed cell, 4 runs (cell with vacuum): from 25 s (16 atoms, 64 k-points, 4 steps) to 1.8 min (40 atoms, 36 k-points, 4 steps) on 16 vCPUs (Intel Xeon), summing to 4.9 min.", "r²SCAN single point, 4 runs: from 20 s (8 atoms, 1,440 k-points) to 2.3 min (40 atoms, 72 k-points, cell with vacuum) on 16 vCPUs, summing to 5.0 min.", "r²SCAN single point, 4 runs: from 70 s (8 atoms, 1,440 k-points) to 1.9 min (4 atoms, 2,784 k-points) on 4 vCPUs (Intel Xeon), summing to 6.0 min.", "Together these used 3.8 vCPU-hours.", "These runs were for 4 cuts of its faces together."]}}